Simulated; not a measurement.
{"formula": "LaTiO3", "space_group": "Pnma", "property": "quasiparticle band gap", "method": {"name": "G₀W₀ from HSE06, without phonons or spin–orbit coupling, but for the values that name the coupling", "program": "VASP 6.6.1", "known_error": "In our tests on 15 magnetic insulators of 3d metals, G₀W₀ from HSE06 was within 0.45 eV of the measured gap, mostly an optical one, in five of divalent manganese, and 0.8 to 1.8 eV too wide in the others, but in one more, which r²SCAN leaves nearly without a gap, it was 1.1 eV too narrow."}, "notes": ["The d orbitals of Ti are filled as in the ground state, but neither HSE06 nor G₀W₀ has a U.", "HSE06 can hold up moments and open a false gap in a compound that is really a metal, as many with one d electron or a mixed valence are.", "VASP gives the quasiparticle levels, in the ground state's magnetic order, and our own scripts extrapolate them in k-points and basis and interpolate them between k-points.", "Coordinates of k are in the reciprocal axes of the conventional cell.", "The remaining notes are on the crystal's structure and ground state.", "r²SCAN+U can choose the wrong magnetic order, or give one to a crystal that really has none.", "A U can give moments to a compound with one d electron that really has none, as it does the metal SrVO₃, and VO₂, whose ions really pair."], "caution": "The crystal's structure or ground state is in some doubt; see the notes after the results.", "values": {"band_gap_eV": 2.1, "gap_type": "indirect, but nearly direct", "valence_top_at": "zone-boundary point k = (0, 0.5, 0)", "conduction_bottom_at": "Γ", "least_direct_gap_eV": 2.21, "least_direct_gap_at": "Γ", "numerical_error_eV": 0.14, "band_gap_with_spin_orbit_eV": 2.09, "band_gap_in_HSE06_eV": 1.89, "quasiparticle_weight_at_valence_top": 0.74, "quasiparticle_weight_at_conduction_bottom": 0.76}, "measured": ["The measured band gap is about 0.2 eV, at an unstated temperature, by optical spectroscopy, taken here to be of the form with space group Pnma (quoted by Fritsch et al., Physical Review B, 2001).", "A measured gap includes the effects of vibrations and of spin–orbit coupling, which usually narrow it, and an optical one is lower again by the exciton's binding. Where the gap is indirect, a value that isn't said to be direct or indirect may be the lowest direct gap.", "Measured: band gap 0.2 eV (300 K, optical conductivity).", "Measured: band gap 0.2 eV (orthorhombic perovskite, Pbnm)."], "structure": {"cell": {"a": 5.637, "b": 7.963, "c": 5.621}, "sites": [["La", "4c", 0.0517, 0.25, 0.4922], ["Ti", "4a", 0, 0, 0], ["O", "4c", 0.4907, 0.25, 0.585], ["O", "8d", 0.1999, 0.5424, 0.7093]], "relaxed_in": "r²SCAN+U (U = 1.4 eV on Ti)", "starting_structure": "a measured one from the Crystallography Open Database"}, "ground_state": {"method": "r²SCAN+U", "program": "our DFT code", "energy_above_hull_meV_per_atom": 0, "band_gap_eV": 1.05, "magnetic_order": "antiferromagnetic"}, "notes_on_the_results": {"notes": ["By their charge within the atoms' spheres, the states at the top are 67% Ti d and 12% O p, and those at the bottom 65% Ti d. In these runs HSE06's own gap is 1.89 eV. The electrons' permittivity ε∞, in the RPA on HSE06's orbitals, is 4.6 on the finest mesh. The quasiparticles' weights Z are 0.74 at the top and 0.76 at the bottom.", "Convergence: meshes of 2, 8 and 18 k-points, with the screening and the empty bands cut off at 100 eV, put the two edge states 1.99 eV apart. Extrapolating the mesh changes that by 0.00 eV, and extrapolating the basis by +0.11 eV. These steps are numerical, and only their sum is G₀W₀'s gap. The basis's effect was found by G₀W₀ from r²SCAN+U on a coarse mesh, with cutoffs of up to 340 eV, and carried to these states by a fit on their orbitals. The gap's numerical error is about ±0.14 eV, mostly from the basis.", "With spin–orbit coupling and the spins along c, the gap is 2.09 eV. The shifts are those of like states in self-consistent r²SCAN+U, at the edges' k-points and others near them in energy. That run has a U of 4 eV, starts from the collinear filling of the d orbitals, and tries no other.", "The remaining notes are on the crystal's structure and ground state.", "The lowest calculated mixture of competing phases rests on the fitted energy of Ti, with which that metal's compounds are usually off by 0.1 eV for each of its atoms, and seldom by over 0.3. Alloys and other metal-rich compounds of Ti are left out in r²SCAN+U, and one of them might lower the mixture."]}, "run_times": {"this_property": ["Our DFT code, r²SCAN+U single point with band energies (20 atoms, 150 k-points, bands at 6 k-points, spin-polarised): 18 s on 16 vCPUs (AMD EPYC)."]}}